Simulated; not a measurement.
{"formula": "Sr2Rh4Ge3Sb", "space_group": "P-4m2", "property": "plasma frequency and Fermi velocity", "method": {"name": "r²SCAN", "program": "The DFT code and BoltzTraP2 26.3.1", "known_error": "In our tests on 28 metals, its plasma frequencies missed the measured ones by 13% in the median and were mostly too high, most of all in the magnets Fe and FeSn, at 1.7 and 2.6 times the measured."}, "notes": ["BoltzTraP2 interpolated the bands from 270 irreducible k-points. The sums over the Fermi surface are at 300 K, without spin–orbit coupling. The plasma frequency is Drude's, unscreened. All electrons are taken to have one mean free path λ, which isn't calculated. Correlations that make electrons heavier are left out."], "structure": {"cell": {"a": 4.363, "c": 10.253}, "sites": [["Sr", "2g", 0, 0.5, 0.2451], ["Rh", "1a", 0, 0, 0], ["Rh", "1b", 0.5, 0.5, 0], ["Rh", "2g", 0, 0.5, 0.6342], ["Ge", "1c", 0.5, 0.5, 0.5], ["Ge", "2g", 0, 0.5, 0.8797], ["Sb", "1d", 0, 0, 0.5]], "relaxed_in": "r²SCAN", "starting_structure": "a calculated one from the Alexandria database"}, "values": {"plasma_frequency_eV": 3.55, "rms_fermi_velocity_1e5_m_per_s": 4.46, "resistivity_times_mean_free_path_1e-16_ohm_m2": 18.9, "lowest_plasma_frequency_eV": 2.05, "highest_plasma_frequency_eV": 4.1, "resistivity_times_mean_free_path_along_best_axis_1e-16_ohm_m2": 14.0, "resistivity_times_mean_free_path_along_worst_axis_1e-16_ohm_m2": 60.1}, "ground_state": {"method": "r²SCAN", "program": "dft", "energy_above_hull_meV_per_atom": 88, "magnetic_order": "none"}, "notes_on_the_results": {"notes": ["The plasma frequency is 4.10 eV in the ab plane and 2.05 along c, with a root mean square of 3.55. On their own k-mesh, these sums have 0.47 states per eV and atom at the Fermi level.", "The resistivity times λ is 14.0 × 10⁻¹⁶ Ω m² in the ab plane and 60.1 along c, with a harmonic mean of 18.9."]}, "run_times": {"this_property": ["r²SCAN single point with band energies (10 atoms, 256 k-points, bands at 50 k-points): 26 s on 4 vCPUs (Intel Xeon).", "r²SCAN single point with band energies, 4 runs (10 atoms, 256 k-points): from 13 s (bands at 115 k-points) to 51 s (bands at 320 k-points) on 16 vCPUs, summing to 1.8 min.", "BoltzTraP2, band interpolation and Boltzmann transport, 3 runs (10 atoms): from 4 s (9 bands, 50 irreducible k-points) to 12 s (10 bands, 270 irreducible k-points) on 4 vCPUs (Intel Xeon), summing to 23 s.", "Together these used 32 vCPU-minutes."]}}